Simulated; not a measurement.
{"step": "CH3N(CH2)CHCHN(CH2)CH3* → CH3N(CH2)CHCHN(CH2)CH2* + H*", "face": "δ-Ni₂Si(100)", "about": "Part of a network of reactions for the thermal atomic layer deposition of Ni2Si on itself. The slab was cut from the crystal at rev-vdW-DF2's lattice (a = 5.016, b = 3.715, c = 7.040 Å), and is 6.9 Å thick, with its lowest 44% of atoms held and Ni outermost. In rev-vdW-DF2 it had the lowest surface energy, by only 1 to 3%, of 57 endings of 9 low-index faces that aren't polar, each in its smallest cell, at chemical potentials midway between those of the film's equilibria with its two neighbouring solids. In rev-vdW-DF2's tests of this slab with Cl, CO and an adatom, a finer k-mesh than the energies' moved an energy of adsorption by up to 0.007 eV (0.5%), a wider cell (where the site was the same) by 0.009 eV (0.7%), and more held layers by 0.07 eV (5.0%), where the percentages are of those energies' mean size. The film is taken to be this form of the crystal, though it may grow in another, or be amorphous.", "method": "Plane-wave PAW DFT in our DFT code. rev-vdW-DF2 made the structures and vibrations, from starts that learned potentials proposed, and r²SCAN+rVV10, optB88-vdW and RPBE are single points on those structures. optB88-vdW is close kin to rev-vdW-DF2, so their agreement shows little, and RPBE has no dispersion, so it binds large fragments too weakly. A star marks what is adsorbed. Each fragment is alone in its cell on a clean face, where a film that grows is crowded and rough. Energies are electronic, with no zero-point energy unless they say so. The slab is Ni48Si24, with its lowest 32 atoms held, in a cell of 1.05 nm² by 22.5 Å, with a dipole correction. Its k-mesh is 2×2 shifted for structures and 3×3 for energies, which are extrapolated from a Gaussian smearing of 0.2 eV. Each energy had a search for lower electronic states. rev-vdW-DF2's also tested for a magnet, and the other methods have spin only where it found one. Wavenumbers are with the slab held still, so by the reduced mass the stretch of a bond to one of its atoms is too low, by up to about half where that atom is much the lighter. Reactants and products are each at their lowest found, and apart, from runs that aren't among those timed here. Atoms count as bonded within 1.22 times the sum of their covalent radii plus 0.1 Å, and hollows of different stacking aren't told apart.", "search": "The learned potential PET-MAD began 18 scans and 40 guesses with the bonds half made, and refined the lowest, which it also tried at 24 other places. Another learned potential climbed from 32 copies of the lowest tops. DFT tried 2 of the lowest paths, and a lower one may exist. Moves between sites and conformers are taken to be faster than the step. One calculator jumped between all these structures, which is the likely cause of any warning on its trajectory's energy.", "known_errors": ["Against 15 barriers of small molecules on Ru, Rh, Ir and NiAl, derived from measurements (three are those of functionals that match molecular beams, one of them RPBE), the mean absolute error was 0.41 eV (46% of the mean size) in rev-vdW-DF2, 0.50 (55%) in r²SCAN+rVV10, 0.35 (39%) in optB88-vdW and 0.16 (18%) in RPBE. On average rev-vdW-DF2 put the 7 from the gas 0.56 eV (77%) too low, the 5 splittings on the surface 0.29 eV (31%) too low and the 3 recombinations 0.28 eV (22%) too high. In rev-vdW-DF2, 29 differences between them of over 0.2 eV (0.87 on average) were 58% off, and 86% had the right sign. So rev-vdW-DF2 missed our pass mark (0.2 eV and 25%, with differences under 50% off and 85% right in sign). RPBE met it. Trends between faces are barely tested. No measured case had a halogen, a precursor or a large ligand, or was on Mo or a silicide.", "A random 162 steps were searched again on PET-MAD alone, about three times as hard and from another seed. In rev-vdW-DF2 its top was over 0.1 eV lower (about 14% of a typical barrier) in 24, and that much higher in 11. Only 10 of the lower ones were converged saddles that lead to the products, and those were at most 0.5 eV lower.", "As a test of the program alone, VASP made r²SCAN+rVV10 single points on the same structures for 1099 steps of smaller fragments without spin. Its barriers differed from our DFT code's by a mean 0.004 eV (0.6% of their mean size), and by at most 0.03."], "outcome": "The top is a saddle that was converged on DFT's forces, with a negative curvature along its mode. DFT relaxations from its two sides gave the structures before and after it. Those could stop at 0.05 eV/Å, so either may be a shelf and no true minimum.", "top_above_the_reactants_eV": {"rev-vdW-DF2": 1.12, "r²SCAN+rVV10": 1.17, "optB88-vdW": 1.14, "RPBE": 1.22, "range": "0.10 eV, 9% of their mean size (0.05 eV without RPBE)"}, "reaction_energy_eV": {"rev-vdW-DF2": 0.54, "r²SCAN+rVV10": 0.55, "optB88-vdW": 0.63, "RPBE": 0.72, "range": "0.18 eV, 30% of their mean size (0.09 eV without RPBE)", "signs": "agree"}, "rates": {"about": "By transition-state theory, at kT/h over the highest in free energy of the top and the two sides, with no tunnelling, diffusion or count of equivalent paths. Where two fragments meet, a constant is per site, and is to be multiplied by both coverages. The adsorbate's atoms vibrate harmonically on a rigid slab, with imaginary modes and those under 50 cm⁻¹ raised to that, which understates the entropy of what is loosely bound.", "°C": [200, 300, 400], "forward": {"rev-vdW-DF2_zero_point_change_to_the_top_eV": -0.17, "rev-vdW-DF2_prefactor_over_the_top_at_300_°C_per_s": "4.7e+12", "log10_rate_constant_per_s": {"rev-vdW-DF2": [2.5, 4.3, 5.6], "r²SCAN+rVV10": [2.0, 3.9, 5.3], "optB88-vdW": [2.2, 4.1, 5.4], "RPBE": [1.4, 3.4, 4.8], "range": [1.1, 0.9, 0.8], "range_without_RPBE": [0.5, 0.4, 0.3]}}, "backward": {"rev-vdW-DF2_zero_point_change_to_the_top_eV": -0.01, "rev-vdW-DF2_prefactor_over_the_top_at_300_°C_per_s": "1.3e+13", "log10_rate_constant_per_s": {"rev-vdW-DF2": [7.1, 8.2, 9.0], "r²SCAN+rVV10": [6.7, 7.9, 8.7], "optB88-vdW": [7.7, 8.7, 9.4], "RPBE": [7.9, 8.8, 9.5], "range": [1.2, 0.9, 0.8], "range_without_RPBE": [1.0, 0.8, 0.7]}}}, "in_rev-vdW-DF2": {"apart": {"CH3N(CH2)CHCHN(CH2)CH3*": "C to 1 Ni (×4)", "CH3N(CH2)CHCHN(CH2)CH2*": "C to 1 Ni (×5)", "H*": "H to 2 Ni"}, "along_the_path": {"before": {"eV_against_the_top_on_the_structures_mesh": -1.1, "parting_C17–H18_Å": 1.11, "bonded": "C to 1 Ni (×4)"}, "top": {"eV_against_the_top_on_the_structures_mesh": 0.0, "parting_C17–H18_Å": 2.12, "bonded": "C to 1 Ni (×4); H to 1 Ni"}, "after": {"eV_against_the_top_on_the_structures_mesh": -0.23, "parting_C17–H18_Å": 3.14, "bonded": "C to 1 Ni (×4); H to 1 Ni and 1 Si"}}, "at_the_top": {"bonds_to_the_slab_Å": {"C1–Ni(s)": [2.0], "C9–Ni(s)": [2.16], "C11–Ni(s)": [2.04], "C14–Ni(s)": [1.99], "H18–Ni(s)": [1.52]}, "own_bonds_Å": {"C1–N4": 1.43, "N4–C5": 1.45, "N4–C9": 1.37, "C9–C11": 1.42, "C11–N13": 1.43, "N13–C14": 1.46, "N13–C17": 1.32}, "bader_charge_e": -0.2, "bader_charges_e": {"C1": 0.2, "N4": -1.07, "C5": 0.34, "C9": 0.36, "C11": 0.23, "N13": -1.14, "C14": 0.14, "C17": 0.51}, "work_function_eV": {"clean": 4.95, "with_it": 3.71}, "d_band_centre_of_the_bonded_atoms_when_clean_eV": -1.41, "largest_move_of_a_slab_atom_Å": 0.26, "wavenumbers_cm-1": "283i 75 83 115 146 157 178 206 250 304 339 365 388 417 453 462 487 536 543 597 609 641 676 737 760 832 837 878 957 975 1054 1068 1077 1098 1131 1198 1223 1242 1315 1351 1388 1399 1414 1414 1429 1437 1496 1519 1619 2875 2953 2966 2987 3024 3034 3035 3084 3091 3095 3211", "structure_Å": "C1 0.00 0.00 2.03; H2 0.72 0.79 2.29; H3 -0.95 0.15 2.55; N4 0.54 -1.28 2.36; C5 -0.38 -2.39 2.50; H6 0.05 -3.16 3.16; H7 -0.62 -2.85 1.52; H8 -1.31 -2.02 2.94; C9 1.86 -1.51 2.06; H10 2.47 -0.61 2.07; C11 2.51 -2.78 2.02; H12 1.97 -3.70 2.23; N13 3.91 -2.91 2.28; C14 4.50 -4.21 2.00; H15 5.44 -4.29 2.57; H16 3.79 -4.97 2.34; C17 4.67 -1.86 2.56; H18 4.60 -0.61 0.85; H19 4.22 -0.95 2.93; H20 5.75 -2.00 2.57; Ni(s) -0.41 0.31 0.09; Ni(s) 2.22 -2.27 0.06; Ni(s) 4.87 -4.64 0.09; Ni(s) 4.00 -0.39 -0.53"}}, "run_times": ["a search for a fragment's poses with the learned potential PET-MAD (92 atoms): 580 s on 16 vCPUs (AMD EPYC).", "a search for a step's saddles with the learned potential PET-MAD (92 atoms): 1,646 s on 16 vCPUs (Intel Xeon).", "rev-vdW-DF2 search for a saddle and its ends in our DFT code, with the learned potential PET-MAD choosing the steps (92 atoms): 509 s on 16 vCPUs (AMD EPYC).", "rev-vdW-DF2 relaxation of a slab in our DFT code (72 atoms): 23 s on 16 vCPUs (AMD EPYC).", "rev-vdW-DF2 single point on a slab in our DFT code, with a search for lower electronic states, 3 runs (72 to 92 atoms): 21 to 245 s each on 16 vCPUs (AMD EPYC).", "r²SCAN+rVV10 single point on a slab in our DFT code, with a search for lower electronic states, 2 runs (72 to 92 atoms): 89 to 220 s each on 16 vCPUs (AMD EPYC).", "optB88-vdW single point on a slab in our DFT code, with a search for lower electronic states, 2 runs (72 to 92 atoms): 32 to 86 s each on 16 vCPUs (AMD EPYC, Intel Xeon).", "RPBE single point on a slab in our DFT code, with a search for lower electronic states, 2 runs (72 to 92 atoms): 26 to 114 s each on 16 vCPUs (AMD EPYC, Intel Xeon).", "searches for saddles and their ends with a learned potential, and not DFT (92 atoms): 20 s on one shared H100.", "rev-vdW-DF2 force constants of an adsorbate by finite differences in our DFT code, 4 runs (92 atoms): 351 to 434 s each on 16 vCPUs (AMD EPYC)."]}